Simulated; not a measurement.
{"formula": "Rb2CeBr4Cl2", "space_group": "C2/m", "property": "band gap", "method": {"name": "HSE06, without phonons or spin–orbit coupling, but for the values that name the coupling", "program": "dft", "known_error": "In our three tests on gaps that end in an empty f level, HSE06 without spin–orbit coupling lay 0 to 1.1 eV above the measured optical gap."}, "notes": ["HSE06's band edges were sought on its k-mesh, at points where the ground state's bands lie at or near their edges, and where its own levels pointed to a narrower gap. So a place that symmetry doesn't fix is usually taken from those bands, and is only rough.", "Coordinates of k are in the reciprocal axes of the conventional cell."], "values": {"band_gap_eV": 2.6, "gap_type": "indirect", "valence_top_at": "Γ", "conduction_bottom_at": "zone-boundary point k = (0.5, 0.5, 0)", "least_direct_gap_eV": 2.65, "least_direct_gap_at": "near k = (1.04, 0, −0.43)", "band_gap_with_spin_orbit_eV": 2.5}, "structure": {"cell": {"a": 12.725, "b": 7.667, "c": 6.165, "beta": 95.27}, "sites": [["Rb", "4i", 0.3384, 0, 0.7243], ["Ce", "2a", 0, 0, 0], ["Br", "8j", 0.0981, 0.2605, 0.7773], ["Cl", "4i", 0.1606, 0, 0.2911]], "relaxed_in": "r²SCAN+rVV10", "starting_structure": "a calculated one from the Alexandria database"}, "ground_state": {"method": "r²SCAN+rVV10", "program": "dft", "energy_above_hull_meV_per_atom": 4, "band_gap_eV": 1.45, "magnetic_order": "none"}, "notes_on_the_results": {"notes": ["The gap with spin–orbit coupling is HSE06's, less the 0.10 eV that the coupling takes from the gap in r²SCAN on this structure."]}, "run_times": {"this_property": ["HSE06 single point with band energies (9 atoms, 50 k-points, bands at 5 k-points): 2.1 min on 16 vCPUs (Intel Xeon).", "r²SCAN single point, 2 runs (9 atoms): 5 s (30 k-points) and 9 s (126 k-points) on 4 vCPUs (AMD EPYC).", "r²SCAN single point with band energies, 2 runs (9 atoms, 30 k-points): 8 s (bands at 31 k-points) and 11 s (bands at 78 k-points) on 4 vCPUs (AMD EPYC).", "r²SCAN+SOC single point with band energies (9 atoms, 30 k-points, with a search for the band edges over many further k-points): 11 s on 16 vCPUs (AMD EPYC).", "Together these used 39 vCPU-minutes.", "Of these, the runs added for a study of the band edges with spin–orbit coupling (methods run: r²SCAN, r²SCAN+SOC) used 5.1 vCPU-minutes.", "A calculation may also rest on runs that weren't added for it."]}}